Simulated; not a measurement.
{"material": "Na(110) on B-ended TiB₂(0001) (aluminium diboride structure)", "family": "metal films on borides", "design": {"metal": "Na(110)", "substrate": "TiB2(0001):B"}, "interface": "Na(110) on B-ended TiB₂(0001) (aluminium diboride structure)", "metal_structure": "bcc", "model": "A clean film on a clean face, at 0 K. It is strained to a common cell with at least six of its atoms to a layer, and never to a smaller one or a multiple of that, even where the two lattices match, so it usually meets the face at many different sites. The work of adhesion is the work to part them, or twice the metal's surface energy if that is less. The contact angle follows from it by the Young–Dupré equation.", "method": "r²SCAN+rVV10 with PAW at 450 eV, in the DFT code. The learned potential PET-MAD searched for the face's reconstruction and the film's placing, and DFT relaxed the lowest that it found, with the ceramic's lower half held and the film's outer layers rigid. There is no dipole correction. Each material's crystal and surface energy, and an insulator's band edges, were calculated once beforehand, and aren't among this design's timed runs.", "check_against_measurements": {"summary": "The work of adhesion was compared with published wetting, mostly read at second hand (Samsonov 1973, Passerone 2006 and 2007, and others). Nearly all is of liquid drops, whose works were divided by 0.78, the median ratio of the liquids' measured tensions to the calculated surface energies. On 18 pairs, changes were 1.21 J/m² off, against 1.36 for predicting none. All 18 were calculated to wet fully, though 13 were measured at over 90°, perhaps on oxidised faces. Each value is then twice the metal's surface energy, whatever the substrate. With one disputed pair, Cu on TiB₂, the method is no better than predicting no change. The height is unchecked. Those pairs are all on TiB₂, ZrB₂ and HfB₂, so the other borides are unchecked, as are films of Sb, Bi and compounds.", "properties": {"work of adhesion": {"bar": "missed, with an error in a change of 1.21 J/m² where at most 0.45 was allowed, and 55% of signs right where 80% were needed", "least_change_taken_as_resolved": "1.3 J/m²"}}}, "known_limit": "The work to part is the strained film's, while the metal's surface energy is the unstrained one. The contact angle, the cap on the work of adhesion and any interface energy therefore mix the two, and may be biased where the strain changes the film's area by over 5%, as it does in this cell. The size of that bias wasn't calculated.", "caution": "Some of these results are doubtful; see the notes after them.", "work_of_adhesion_J_per_m2": 0.53, "work_to_part_J_per_m2": 2.38, "work_to_part_before_sides_relax_J_per_m2": 2.63, "work_to_part_by_PET_MAD_J_per_m2": 1.81, "given_back_as_sides_relax_J_per_m2": {"film": 0.18, "ceramic": 0.07}, "contact_angle_degrees": 0, "metal_surface_energy_J_per_m2": 0.26, "ceramic_surface_energy_mean_of_both_faces_J_per_m2": 4.68, "first_layer_above_highest_ceramic_atom_angstrom": 2.07, "first_layer_to_nearest_ceramic_atom": {"Na–Ti": {"least_angstrom": 3.62, "mean_angstrom": 3.69, "film_atoms": 6, "film_atoms_near_the_least": 6, "near_means_within_angstrom": 0.35}, "Na–B": {"least_angstrom": 2.53, "mean_angstrom": 2.58, "film_atoms": 6, "film_atoms_near_the_least": 6, "near_means_within_angstrom": 0.35}}, "in_the_top_angstrom_of_a_cell_of_the_bare_face": "2 B", "area_angstrom2": 71.2, "film_principal_strains": [0.0023, -0.0548], "angle_as_laid_between_film_shortest_in_plane_bond_and_face_shortest_repeat_degrees": 13.9, "k_mesh": [3, 3, 1], "structure_relaxed_by_PET_MAD": {"cell_angstrom": [[-1.511, 7.853, 0.0], [-9.068, 0.0, 0.0], [0.0, 0.0, 30.434]], "elements": ["Ti", "Ti", "Ti", "Ti", "Ti", "Ti", "Ti", "Ti", "Ti", "B", "B", "B", "B", "B", "B", "B", "B", "B", "B", "B", "B", "B", "B", "B", "B", "B", "B", "Ti", "Ti", "Ti", "Ti", "Ti", "Ti", "Ti", "Ti", "Ti", "B", "B", "B", "B", "B", "B", "B", "B", "B", "B", "B", "B", "B", "B", "B", "B", "B", "B", "Ti", "Ti", "Ti", "Ti", "Ti", "Ti", "Ti", "Ti", "Ti", "B", "B", "B", "B", "B", "B", "B", "B", "B", "B", "B", "B", "B", "B", "B", "B", "B", "B", "Na", "Na", "Na", "Na", "Na", "Na", "Na", "Na", "Na", "Na", "Na", "Na", "Na", "Na", "Na", "Na", "Na", "Na", "Na", "Na", "Na", "Na", "Na", "Na"], "positions_angstrom": [[-6.045, 0.0, 5.5], [-7.556, 2.618, 5.5], [-9.067, 5.235, 5.5], [-3.022, 0.0, 5.5], [-4.534, 2.618, 5.5], [-6.045, 5.235, 5.5], [-9.067, 0.0, 5.5], [-1.511, 2.618, 5.5], [-3.022, 5.235, 5.5], [-6.045, 1.745, 7.03], [-7.556, 4.363, 7.03], [-9.068, 6.98, 7.03], [-3.022, 1.745, 7.03], [-4.534, 4.363, 7.03], [-6.045, 6.98, 7.03], [-9.068, 1.745, 7.03], [-1.511, 4.363, 7.03], [-3.022, 6.98, 7.03], [-4.534, 0.873, 7.03], [-6.045, 3.49, 7.03], [-7.556, 6.108, 7.03], [-1.511, 0.873, 7.03], [-3.022, 3.49, 7.03], [-4.534, 6.108, 7.03], [-7.556, 0.873, 7.03], [-9.068, 3.49, 7.03], [-1.511, 6.108, 7.03], [-6.045, 0.0, 8.648], [-7.556, 2.618, 8.648], [-9.068, 5.235, 8.648], [-3.022, 0.0, 8.648], [-4.534, 2.618, 8.648], [-6.045, 5.235, 8.648], [0.0, 0.0, 8.648], [-1.511, 2.618, 8.648], [-3.022, 5.235, 8.648], [-6.041, 1.745, 10.26], [-7.552, 4.363, 10.256], [-9.065, 6.98, 10.255], [-3.022, 1.744, 10.264], [-4.532, 4.362, 10.265], [-6.042, 6.98, 10.263], [-9.067, 1.744, 10.255], [-1.511, 4.361, 10.259], [-3.024, 6.979, 10.261], [-4.531, 0.873, 10.263], [-6.041, 3.491, 10.26], [-7.553, 6.108, 10.258], [-1.512, 0.872, 10.26], [-3.022, 3.49, 10.263], [-4.533, 6.108, 10.264], [-7.554, 0.872, 10.254], [-9.067, 3.489, 10.254], [-1.512, 6.107, 10.255], [-6.032, 0.001, 11.905], [-7.544, 2.619, 11.898], [-9.064, 5.234, 11.895], [-3.027, -0.001, 11.922], [-4.525, 2.616, 11.921], [-6.034, 5.237, 11.914], [-0.006, -0.004, 11.898], [-1.52, 2.613, 11.906], [-3.029, 5.23, 11.914], [-6.052, 1.746, 13.44], [-7.562, 4.36, 13.389], [-9.073, 6.98, 13.381], [-3.01, 1.745, 13.48], [-4.53, 4.364, 13.486], [-6.055, 6.976, 13.485], [-9.056, 1.743, 13.369], [-1.494, 4.361, 13.419], [-3.013, 6.98, 13.436], [-4.54, 0.872, 13.484], [-6.048, 3.49, 13.436], [-7.568, 6.109, 13.422], [-1.496, 0.872, 13.438], [-3.005, 3.494, 13.481], [-4.53, 6.106, 13.488], [-7.562, 0.875, 13.373], [-9.056, 3.49, 13.377], [-1.499, 6.109, 13.384], [-4.483, 7.824, 15.526], [-8.125, 7.932, 15.569], [-11.448, 10.398, 15.585], [-6.064, 10.518, 15.526], [-7.939, 12.952, 15.544], [-11.623, 5.402, 15.57], [-4.555, 5.203, 18.877], [-7.838, 6.459, 18.961], [-11.1, 7.828, 18.765], [-5.329, 9.102, 18.951], [-8.58, 10.431, 18.765], [-11.912, 11.742, 18.993], [-4.932, 7.142, 21.958], [-8.206, 8.451, 21.958], [-11.48, 9.76, 21.958], [-5.687, 11.068, 21.958], [-8.962, 12.377, 21.958], [-10.725, 5.833, 21.958], [-4.554, 5.179, 24.934], [-7.828, 6.488, 24.934], [-11.103, 7.796, 24.934], [-5.309, 9.105, 24.934], [-8.584, 10.414, 24.934], [-11.858, 11.723, 24.934]]}, "structure_relaxed_by_DFT": {"cell_angstrom": [[-1.511, 7.853, 0.0], [-9.068, 0.0, 0.0], [0.0, 0.0, 30.434]], "elements": ["Ti", "Ti", "Ti", "Ti", "Ti", "Ti", "Ti", "Ti", "Ti", "B", "B", "B", "B", "B", "B", "B", "B", "B", "B", "B", "B", "B", "B", "B", "B", "B", "B", "Ti", "Ti", "Ti", "Ti", "Ti", "Ti", "Ti", "Ti", "Ti", "B", "B", "B", "B", "B", "B", "B", "B", "B", "B", "B", "B", "B", "B", "B", "B", "B", "B", "Ti", "Ti", "Ti", "Ti", "Ti", "Ti", "Ti", "Ti", "Ti", "B", "B", "B", "B", "B", "B", "B", "B", "B", "B", "B", "B", "B", "B", "B", "B", "B", "B", "Na", "Na", "Na", "Na", "Na", "Na", "Na", "Na", "Na", "Na", "Na", "Na", "Na", "Na", "Na", "Na", "Na", "Na", "Na", "Na", "Na", "Na", "Na", "Na"], "positions_angstrom": [[-6.045, 0.0, 5.5], [-7.556, 2.618, 5.5], [-9.067, 5.235, 5.5], [-3.022, 0.0, 5.5], [-4.534, 2.618, 5.5], [-6.045, 5.235, 5.5], [-9.067, 0.0, 5.5], [-1.511, 2.618, 5.5], [-3.022, 5.235, 5.5], [-6.045, 1.745, 7.03], [-7.556, 4.363, 7.03], [-9.068, 6.98, 7.03], [-3.022, 1.745, 7.03], [-4.534, 4.363, 7.03], [-6.045, 6.98, 7.03], [-9.068, 1.745, 7.03], [-1.511, 4.363, 7.03], [-3.022, 6.98, 7.03], [-4.534, 0.873, 7.03], [-6.045, 3.49, 7.03], [-7.556, 6.108, 7.03], [-1.511, 0.873, 7.03], [-3.022, 3.49, 7.03], [-4.534, 6.108, 7.03], [-7.556, 0.873, 7.03], [-9.068, 3.49, 7.03], [-1.511, 6.108, 7.03], [-6.045, 0.0, 8.648], [-7.556, 2.618, 8.648], [-9.068, 5.235, 8.648], [-3.022, 0.0, 8.648], [-4.534, 2.618, 8.648], [-6.045, 5.235, 8.648], [0.0, 0.0, 8.648], [-1.511, 2.618, 8.648], [-3.022, 5.235, 8.648], [-6.042, 1.746, 10.262], [-7.554, 4.364, 10.26], [-9.066, 6.981, 10.258], [-3.023, 1.745, 10.265], [-4.533, 4.364, 10.266], [-6.043, 6.982, 10.265], [-9.068, 1.746, 10.258], [-1.512, 4.363, 10.26], [-3.025, 6.98, 10.262], [-4.531, 0.874, 10.265], [-6.041, 3.492, 10.262], [-7.554, 6.109, 10.26], [-1.513, 0.873, 10.262], [-3.023, 3.49, 10.265], [-4.533, 6.109, 10.266], [-7.554, 0.874, 10.258], [-9.067, 3.491, 10.258], [-1.512, 6.108, 10.261], [-6.039, 0.003, 11.874], [-7.55, 2.621, 11.871], [-9.066, 5.238, 11.871], [-3.024, 0.001, 11.892], [-4.53, 2.62, 11.892], [-6.04, 5.239, 11.884], [-0.003, 0.001, 11.871], [-1.514, 2.619, 11.874], [-3.024, 5.235, 11.884], [-6.057, 1.746, 13.448], [-7.564, 4.362, 13.409], [-9.074, 6.984, 13.401], [-3.01, 1.748, 13.474], [-4.532, 4.366, 13.479], [-6.058, 6.979, 13.477], [-9.056, 1.747, 13.396], [-1.491, 4.364, 13.436], [-3.009, 6.983, 13.44], [-4.542, 0.874, 13.473], [-6.055, 3.492, 13.441], [-7.572, 6.111, 13.435], [-1.495, 0.877, 13.448], [-3.006, 3.495, 13.479], [-4.531, 6.108, 13.477], [-7.564, 0.876, 13.397], [-9.056, 3.491, 13.402], [-1.499, 6.113, 13.411], [-4.488, 7.831, 15.51], [-8.11, 7.899, 15.589], [-11.527, 10.421, 15.59], [-6.093, 10.491, 15.512], [-7.922, 12.96, 15.555], [-11.759, 5.348, 15.54], [-4.562, 5.191, 18.863], [-7.81, 6.467, 18.962], [-11.103, 7.81, 18.737], [-5.335, 9.098, 18.889], [-8.606, 10.429, 18.733], [-11.909, 11.74, 18.957], [-4.932, 7.145, 21.933], [-8.207, 8.454, 21.933], [-11.481, 9.762, 21.933], [-5.688, 11.071, 21.933], [-8.962, 12.38, 21.933], [-10.726, 5.836, 21.933], [-4.555, 5.182, 24.909], [-7.829, 6.49, 24.909], [-11.103, 7.799, 24.909], [-5.31, 9.108, 24.909], [-8.585, 10.417, 24.909], [-11.859, 11.726, 24.909]]}, "work_of_adhesion_is_capped": "The calculated work to part is larger than the metal's own work of cohesion, so the work of adhesion is the latter. The work to part is the interface's, and a margin of under about 0.1 J/m² doesn't settle which would break first.", "notes_on_the_results": {"warnings": ["The first layer's atoms have moved sideways against one another by 0.9 Å in rms, so that layer has turned or rearranged under the rest of the film, and the results are for that structure. In PET-MAD this placing takes 1.81 J/m² to part, against a median of 1.80 for all 16."]}, "run_times": ["search of a film's placings with PET-MAD (105 atoms): 52 s on 16 vCPUs (AMD EPYC).", "r²SCAN+rVV10 relaxation of a slab, 5 runs (24 to 105 atoms): 15 to 111 s each on 16 vCPUs (AMD EPYC)."]}